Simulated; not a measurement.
{"formula": "Cs3Er2I9", "space_group": "P6_3/mmc", "property": "refractive index and optical absorption", "method": {"name": "r²SCAN+rVV10 by independent particles, moved to HSE06's gap, without excitons, local fields, phonons or spin–orbit coupling", "program": "our DFT code", "known_error": "We have no test with 4f electrons held in the core, and in our tests on 54 other crystals with direct gaps over 1.2 eV, it missed the refractive index measured below the gap by 3% on average."}, "notes": ["If p, d or f levels of I form a band edge, spin–orbit coupling mixes them, which can brighten a weak or forbidden transition, though not one that parity forbids, and can shrink the spread between polarisations. The 4f electrons of Er are held in the core, so every transition from or to them is missing, and the real crystal can absorb light below these onsets.", "The onsets share the error of HSE06's gap. In our tests on six semiconductors with 4f electrons in the core, HSE06's gap was narrower than the measured one, mostly an edge of absorption, by 0.35 eV on average and by up to 0.6.", "The remaining notes are on the crystal's structure and ground state.", "Er is calculated as trivalent, with its 4f electrons held in the core, so their moment and levels are left out. Its PAW file is pslibrary's, regenerated with an added f projector that was set by agreement with VASP.", "The gap in r²SCAN+rVV10 is usually too narrow, but the 4f levels that are left out, above all Pr's and Tb's, can really lie inside a wide gap, and make the real one narrower still.", "With spin–orbit coupling a gap in r²SCAN+rVV10 is usually too narrow, so it needn't be nearer the real one than the gap without.", "The ground state's values with spin–orbit coupling are our DFT code's without it, plus the changes that VASP finds in r²SCAN, since our DFT code can't add it with our PAW files that hold 4f electrons in the core."], "caution": "Some of these results are doubtful; see the notes after them.", "values": {"refractive_index_at_long_wavelengths": 1.96, "electronic_permittivity": 3.83, "refractive_index_at_589_nm": 2.03, "refractive_index_at_589_nm_by_polarisation": {"across c": 2.03, "along c": 2.02}, "birefringence_at_long_wavelengths": 0.007, "birefringence_at_589_nm": 0.009, "abbe_number": 19, "onset_of_direct_absorption_at_1_per_μm_eV": 3.83, "onset_above_band_gap_eV": 0.29, "onset_of_direct_absorption_at_10_per_μm_eV": 4.25, "direct_absorption_at_589_nm_per_μm": 0, "efficiency_of_an_ideal_solar_cell_0.5_μm_thick_by_direct_absorption_percent": 0.3}, "structure": {"cell": {"a": 8.324, "c": 20.943}, "sites": [["Cs", "2b", 0, 0, 0.25], ["Cs", "4f", "1/3", "2/3", 0.0716], ["Er", "4f", "1/3", "2/3", 0.6553], ["I", "6h", 0.5015, 0.003, 0.25], ["I", "12k", 0.1623, 0.3246, 0.5837]], "relaxed_in": "r²SCAN+rVV10", "starting_structure": "a measured one from the Crystallography Open Database"}, "ground_state": {"method": "r²SCAN+rVV10", "program": "our DFT code", "energy_above_hull_meV_per_atom": 0, "magnetic_order_without_4f_moments": "none"}, "notes_on_the_results": {"notes": ["Every transition is moved up by 0.54 eV, which makes the least direct gap 3.54 eV, as in HSE06. That is also its band gap.", "The transition across r²SCAN+rVV10's least direct gap, at Γ, is forbidden or nearly so: its Kane energy 2|p|²/m is under 0.01 eV. The first transition at that point whose mean Kane energy is 1 eV or more lies 0.38 eV higher.", "Some polarisation reaches 1 per μm at 3.81 eV, and at 3.92 eV all of them do, a spread of 0.11 eV. By axis, it is first reached at 3.81 eV across c and 3.92 eV along c.", "Up to 11 eV, the mean ε₂, smoothed by 0.1 eV, has peaks of 3.6 at 5.0 eV and 6.3 at 7.7 eV.", "Spin–orbit coupling, which is left out, narrows the least direct gap by an estimated 0.20 eV, and may move the onsets by as much.", "The remaining notes are on the crystal's structure and ground state.", "The ground state's band edges weren't searched for again with spin–orbit coupling, so its gap with that may be too wide."]}, "run_times": {"this_property": ["Our DFT code, HSE06 single point with band energies (28 atoms, 9 k-points, bands at 4 k-points): 5.4 min on 32 vCPUs (AMD EPYC).", "Our DFT code, r²SCAN+rVV10 single point with independent-particle optics (28 atoms, 32 k-points, 427 bands, k·p interpolation between the k-points): 99 s on 16 vCPUs (AMD EPYC).", "Our DFT code, r²SCAN+rVV10 single point with independent-particle optics (28 atoms, 32 k-points, 1 k-point for the optics, 97 empty bands): 63 s on 16 vCPUs (AMD EPYC).", "Together these used 3.6 vCPU-hours."]}}